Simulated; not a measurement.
{"formula": "C10H23NO4", "space_group": "P-1", "property": "relaxed structure and formation energy", "method": {"name": "r²SCAN+rVV10", "program": "dft", "known_error": "On molecular and organic crystals with hydrogen in our tests, none with a Hubbard U, it put 14 formation energies 0.1 eV per atom below their measured enthalpies, and made volumes 5% too small, on average. Its competing phases and elements may have used any of our builds. Put on one zero, their energies agreed within 0.13 meV per atom in nine of ten, but about one magnetic run in fifty ended in another state."}, "notes": ["The hull is built from a list of measured and predicted phases of these elements, in the same method. Most of those were relaxed by a learned potential and then loosely by DFT, which in a few left the potential's cell as it was.", "The formation energy leaves out zero-point energy, which matters with so much hydrogen.", "The cohesive energy is relative to free atoms, and not to free molecules.", "An organic compound can lie far above the hull and still keep, since its bonds change only over high barriers.", "The groups are judged by their atoms' distances, and leave out bonds to metals.", "A label such as C1 counts that element's sites, in the structure's order.", "The formation energy is relative to graphite, H₂ molecules, O₂ molecules and N₂ molecules.", "Our list of phases has no other structure of this formula, so none was compared.", "In a crystal of molecules, the gap in r²SCAN+rVV10 was typically 35 to 45% narrower than by G₀W₀ in our tests."], "values": {"formation_energy_eV_per_atom": -0.372, "energy_above_hull_meV_per_atom": 107, "cohesive_energy_eV_per_atom": 4.24, "band_gap_eV": 3.99, "gap_is_direct": true, "least_direct_gap_eV": 3.99, "density_g_per_cm3": 1.29, "volume_Å3_per_atom": 7.47, "magnetic_order": "none", "covalent_groups_of_non_metals_per_formula_unit": {"C10H16N": 1, "H2O": 3, "OH": 1}, "dimensions_of_bonding": 0, "is_polar": false, "nearest_neighbours_Å": {"H–O": 0.97, "C–H": 1.08, "C–C": 1.39, "C–N": 1.49}, "neighbours": {"C1, C2 and C7": "3 H at 1.09 Å and 1 N at 1.49 Å", "C3, C4, C8, C9 and C10": "1 H at 1.08 to 1.09 Å and 2 C at 1.39 to 1.40 Å (C–C–C 120 to 121°)", "C5": "2 H at 1.09 Å (109° apart), 1 C at 1.50 Å and 1 N at 1.52 Å (C–C–N 114°)", "C6": "3 C (1 at 1.39, 1 at 1.40 and 1 at 1.50 Å)", "H1, H2, H4, H5, H6, H7, H8, H9, H12, H13, H14, H18, H19, H20, H22 and H23": "1 C at 1.08 to 1.09 Å", "H3 and H11": "1 O at 0.98 Å, facing 1 O at 1.82 to 1.86 Å (O–H···O 162 to 175°)", "H10, H15, H17 and H21": "1 O at 0.99 to 1.01 Å, facing 1 O at 1.61 to 1.74 Å (O–H···O 174 to 178°)", "H16": "1 O at 0.97 Å, facing 1 O at 2.14 Å (O–H···O 170°)", "O1, O2 and O3": "2 H at 0.98 to 1.01 Å (104 to 107° apart)", "O4": "1 H at 0.97 Å", "N": "4 C (3 at 1.49 and 1 at 1.52 Å)"}, "lowest_mixture_of_other_formulas": [{"formula": "CH4", "space_group": "I-43m", "share_of_atoms": 0.395, "formation_energy_eV_per_atom": -0.258, "structure_is_from": "the Materials Project"}, {"formula": "H2O", "space_group": "R-3", "share_of_atoms": 0.237, "formation_energy_eV_per_atom": -1.067, "structure_is_from": "the Materials Project"}, {"formula": "NH3·H2O", "space_group": "Pbca", "share_of_atoms": 0.184, "formation_energy_eV_per_atom": -0.675}, {"formula": "C", "share_of_atoms": 0.184}], "energy_above_that_mixture_meV_per_atom": 107}, "structure": {"cell": {"a": 6.2, "b": 7.812, "c": 11.969, "alpha": 80.99, "beta": 84.3, "gamma": 84.71}, "sites": [["C", "2i", 0.0207, 0.1415, 0.2715], ["C", "2i", 0.1246, 0.6847, 0.8945], ["C", "2i", 0.1514, 0.6761, 0.5052], ["C", "2i", 0.204, 0.7178, 0.3891], ["C", "2i", 0.256, 0.6131, 0.7064], ["C", "2i", 0.3082, 0.67, 0.582], ["C", "2i", 0.353, 0.8808, 0.7703], ["C", "2i", 0.4151, 0.7554, 0.3484], ["C", "2i", 0.4275, 0.2498, 0.5758], ["C", "2i", 0.4806, 0.2927, 0.4599], ["H", "2i", -0.0121, 0.6055, 0.8988], ["H", "2i", -0.0117, 0.6422, 0.5368], ["H", "2i", 0.0295, 0.8313, 0.1177], ["H", "2i", 0.0198, 0.9218, 0.6423], ["H", "2i", 0.0816, 0.0465, 0.2161], ["H", "2i", 0.0838, 0.792, 0.9426], ["H", "2i", 0.0834, 0.7186, 0.3292], ["H", "2i", 0.1414, 0.2349, 0.27], ["H", "2i", 0.1269, 0.5242, 0.7223], ["H", "2i", 0.1821, 0.2685, 0.8882], ["H", "2i", 0.1862, 0.5836, 0.1527], ["H", "2i", 0.2668, 0.6062, 0.9252], ["H", "2i", 0.2621, 0.2243, 0.6081], ["H", "2i", 0.2882, 0.9876, 0.8154], ["H", "2i", 0.3042, 0.0707, 0.0239], ["H", "2i", 0.3566, 0.3354, 0.0218], ["H", "2i", 0.3887, 0.8717, 0.0487], ["H", "2i", 0.3993, 0.5493, 0.7459], ["H", "2i", 0.3569, 0.3031, 0.4006], ["H", "2i", 0.4018, 0.9298, 0.6823], ["H", "2i", 0.4306, 0.5928, 0.1086], ["H", "2i", 0.4569, 0.7849, 0.2576], ["H", "2i", 0.4887, 0.8081, 0.8119], ["O", "2i", 0.0579, 0.2601, 0.8409], ["O", "2i", 0.2606, 0.9551, 0.0613], ["O", "2i", 0.321, 0.5091, 0.1447], ["O", "2i", 0.3896, 0.2715, 0.9582], ["N", "2i", 0.1782, 0.7608, 0.7735]], "relaxed_in": "r²SCAN+rVV10", "before_relaxation": {"source": "a measured one from the Crystallography Open Database", "space_group": "P-1", "cell": {"a": 6.337, "b": 8.028, "c": 12.169, "alpha": 80.53, "beta": 84.12, "gamma": 85.4}, "sites": [["C", "2i", 0.0127, 0.1449, 0.2698], ["C", "2i", 0.1282, 0.6826, 0.8932], ["C", "2i", 0.1519, 0.6784, 0.5088], ["C", "2i", 0.2036, 0.7202, 0.3947], ["C", "2i", 0.2529, 0.6143, 0.7074], ["C", "2i", 0.3056, 0.6708, 0.5842], ["C", "2i", 0.3562, 0.8742, 0.7697], ["C", "2i", 0.4108, 0.7543, 0.3541], ["C", "2i", 0.4352, 0.2539, 0.5718], ["C", "2i", 0.4865, 0.2959, 0.4582], ["H", "2i", 0.003, 0.612, 0.895], ["H", "2i", 0.009, 0.651, 0.5362], ["H", "2i", 0.017, 0.807, 0.122], ["H", "2i", 0.025, 0.91, 0.655], ["H", "2i", 0.061, 0.063, 0.219], ["H", "2i", 0.092, 0.775, 0.9389], ["H", "2i", 0.103, 0.719, 0.341], ["H", "2i", 0.131, 0.224, 0.265], ["H", "2i", 0.137, 0.541, 0.7199], ["H", "2i", 0.17, 0.257, 0.879], ["H", "2i", 0.2, 0.579, 0.161], ["H", "2i", 0.256, 0.612, 0.9205], ["H", "2i", 0.291, 0.229, 0.604], ["H", "2i", 0.298, 0.968, 0.812], ["H", "2i", 0.303, 0.05, 0.026], ["H", "2i", 0.369, 0.309, 0.006], ["H", "2i", 0.37, 0.883, 0.05], ["H", "2i", 0.376, 0.558, 0.7402], ["H", "2i", 0.379, 0.31, 0.4], ["H", "2i", 0.391, 0.92, 0.688], ["H", "2i", 0.418, 0.586, 0.121], ["H", "2i", 0.436, 0.778, 0.279], ["H", "2i", 0.48, 0.808, 0.804], ["O", "2i", 0.0615, 0.2583, 0.8364], ["O", "2i", 0.2623, 0.9537, 0.0646], ["O", "2i", 0.3194, 0.512, 0.1483], ["O", "2i", 0.3916, 0.2672, 0.9506], ["N", "2i", 0.1818, 0.7583, 0.7734]]}}, "measured": ["Measured at 183 K: a = 6.337 Å, b = 8.028 Å, c = 12.169 Å, α = 80.53°, β = 84.12° and γ = 85.40° (Wiebcke and Felsche, Acta Crystallographica C, 2001; COD 2011794). The relaxed volume is 6.3% smaller. In the measured cell, the relaxed fractional coordinates put every atom but H within 0.11 Å of its measured place, and every H within 0.31 Å. A measured place of H is often rough, above all where it was found with X-rays, which hardly see H and put it too near the atom that it is bonded to."], "notes_on_the_results": {"notes": ["DFT reaches this structure both by itself and after a learned potential has taken the relaxation's first steps. No distortion of lower symmetry was looked for, except any that an order of spins or orbitals brings, so the crystal may be unstable against one.", "Its volume ends 6% smaller than in the measured structure from which it began. The calculation leaves out thermal and zero-point expansion.", "The strongest bonds, judged by their lengths, form separate C₁₀H₁₆N, H₂O and OH groups, and the shortest contact between those is H–O at 1.61 Å. Between atoms other than H it is O–O at 2.62 Å.", "No moments survive from a start with parallel spins.", "The band gap is direct, at the zone-boundary point k = (0, 0.5, 0). The valence bands are as high at a point near k = (0.13, 0.36, −0.3), to within 0.01 eV. The conduction bands are as low at the zone-boundary point k = (0, 0.5, 0.5), to within 0.01 eV. Here k is in the reciprocal axes of the conventional cell."]}, "run_times": {"relaxation_and_ground_state": ["The learned potential PET-MAD, first guess at the structure, which DFT may not use (76 atoms): 57 s on 4 vCPUs (AMD EPYC).", "r²SCAN+rVV10 single point, 2 runs (76 atoms, 18 k-points, spin-polarised): 10 to 15 s each on 16 vCPUs (AMD EPYC).", "r²SCAN+rVV10 relaxation, 3 runs (76 atoms): from 20 s (12 k-points, 10 steps) to 36 s (18 k-points, 12 steps) on 16 vCPUs, summing to 85 s.", "r²SCAN+rVV10 single point with band energies, 3 runs (76 atoms, 18 k-points): from 13 s (bands at 30 k-points) to 22 s (bands at 104 k-points) on 16 vCPUs (AMD EPYC), summing to 55 s.", "Together these used 48 vCPU-minutes."]}}